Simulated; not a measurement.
{"defect": "N in place of O", "stack": "orthorhombic Hf₀.₅Zr₀.₅O₂ between TiN(111) electrodes with 5.6 more O per nm²", "series": ["N in place of O, in a stack of orthorhombic Hf₀.₅Zr₀.₅O₂ between TiN(111) electrodes with 5.6 more O per nm², by its depth", "Impurities in place of O in the middle of the oxide, in a stack of orthorhombic Hf₀.₅Zr₀.₅O₂ between TiN(111) electrodes with 5.6 more O per nm², by the element", "N in place of O in the middle of the oxide, for orthorhombic Hf₀.₅Zr₀.₅O₂ between electrodes, by the electrode"], "model": "The clean cell has 374 atoms and an area of 160 Å², with sides of 15.2 and 10.5 Å. It repeats the electrode and the oxide with no vacuum, so it's a shorted capacitor with two interfaces, whose outer planes of metal are 18.1 Å apart. The electrode is 7 atomic planes of rock-salt TiN(111), ending in Ti. It's strained by +1.6% and +1.3% in the plane, to fit the oxide, which has r²SCAN's lattice. The oxide has 9 O atoms beyond its formula for each interface. Its interior is polarised across the layers, from interface 2 towards interface 1, and its planes of Hf and Zr alternate. From interface 1 to 2, its planes of 12 cations have 20, 24, 25, 24, 24, 24 and 21 O atoms before, between and after them. The oxide's first layer at interface 1 is polarised the other way, which makes a head-to-head wall about 5 Å in, with an extra O atom. The learned potential PET-MAD annealed its faces from 2200 K, with springs that kept the electrode whole and the layers from mixing. r²SCAN took the lowest of 3 such stacks, tried 14 local disturbances on it (none of the last round lowered it by over 0.06 eV), and relaxed its atoms and period. It is one model, and a real interface has many structures. The Zr atoms at the head-to-head wall can trap electrons, which then count in the charge state of a defect beside them.", "method": "Plane-wave PAW DFT, with waves that fade out about a cutoff of 510 eV and end at 561, a shifted 2×2×1 k-mesh and 0.2 eV of Gaussian smearing, extrapolated to none. The meta-GGA r²SCAN and the screened hybrid HSE06 each relaxed all the atoms, and the meta-GGA LAK is a single point on r²SCAN's structures. Each functional's last run had a search for lower electronic states, and a free spin unless a note says otherwise. A hybrid gives the oxide the widest gap of these, and is the least suited to the metal. The learned potential PET-MAD relaxed 13 starts at this site. r²SCAN relaxed 2 of the resulting forms, and then the lowest with its ions moved as for a higher and a lower charge. HSE06 began from r²SCAN's lowest, from any near rival of another charge, and with those moves if a level lay near the Fermi level. Before r²SCAN's lowest form was chosen, another learned potential relaxed 64 distortions of the best so far, and r²SCAN relaxed 1 of the new forms that it gave. The lattice is the clean stack's. Every formation energy includes r²SCAN's step to a 4×4×1 mesh, which is −0.00 eV. The oxide's band edges are its bulk's in the same functional, lined up by the potential at its inner atoms. The cell is neutral, so any charge on the defect comes from the electrodes, whose Fermi level sets it. Every value is for this cell's 6.3 × 10¹³ defects per cm², with no correction to a lone defect. Inside the oxide that density favours smaller charges, lowers a positive defect's levels and raises a negative one's. No value has vibrations or temperature.", "known_errors": "Against 10 measured barriers for electrons, in stacks with stoichiometric interfaces, HSE06 was 1.34 eV off on average (42% of their size), mostly too low. That failed our check, as it did no better between like cases than predicting no change. Against 8 measured barriers for electrons, in stacks with oxidised interfaces, HSE06 was 0.80 eV off on average (25% of their size), mostly too low. That failed our check, as it did no better between like cases than predicting no change. A defect's shift of the barrier had the measured sign in 9 of 9 cases in HSE06, as a median over sites, though 7 of those medians were under 0.1 eV. No formation energy or size of a shift was checked. Where this model's barriers differ from a real gate's, a defect inside the oxide can take another charge there, and its energy differs by about its charge times that. In r²SCAN, doubling the cell's area (at one k-point) lowered the formation energies of charged defects inside the oxide by 0.07 to 0.21 eV in HfO₂ (four cases, averaging 3.5% of their mean size) and by 0.4 to 0.5 eV in SiO₂ (three, 23%). It moved two in amorphous Al₂O₃ by −0.1 and +0.7 eV, the second of which had rebuilt the small cell's glass, and two at an interface by up to 0.06 eV. A harder search, from other random starts, agreed within 0.02 eV in 22 of 23 sampled cases, and lowered one O vacancy in a glass by 1.4 eV (23%). Both used only PET-MAD. Further starts from another learned potential lowered 5 of 50 cases by over 0.1 eV, by a median of 0.4 eV (19%) and up to 4.8, and the method says whether this case had those. No search annealed, so a lower form can still be missed, above all in a glass.", "notes": ["In r²SCAN O209 has left its own site and taken the O's, so the values include that move.", "In LAK and r²SCAN the oxide's inner atoms hold a little charge at the Fermi level, in the tails of the electrode's states or in states of their own.", "The clean oxide has filled states of its own in its gap, 1.1 eV under the Fermi level in r²SCAN.", "With a free spin HSE06 makes a false magnet of this electrode (0.19 μB on its average atom), so its values here have no spin."], "conventions": "A formation energy exchanges atoms with N₂ molecules and O₂ molecules. Edges and peaks count from the Fermi level, and the near atoms' places from the defect, with z rising through the oxide from interface 1 to 2. The barrier runs from the Fermi level to the oxide's conduction edge, and HSE06's is for its own relaxed stack. The bands' shift fades towards a far electrode because the two are shorted. A peak is one in the density of Kohn–Sham states on the oxide's atoms near the defect, between −5 and +2.8 eV, and isn't a charge transition level. An orbital of both spins that lay wholly on those atoms would count as two states. The defect's charge state counts from the clean site, and is inferred from the count of electrons, the spin and the electrode's gain of Bader electrons, where those agree. Other charge states are given if they were found within 0.7 eV in r²SCAN, or 0.35 in HSE06. The electrode's gain is a tenth to four fifths of the charge, since the oxide's polarisation offsets part of it, and its outer layer can take part.", "the_site_in_the_clean_stack_in_r²SCAN": [{"atom": "O224", "bonds_angstrom": ["Hf 2.04", "Zr 2.05", "Hf 2.09"], "bader_charge": -1.32}], "inferred_charge_state": {"HSE06": "−1", "LAK": "−1", "r²SCAN": "−1"}, "electron_barrier_of_the_clean_interface_eV": {"HSE06": 0.44, "LAK": 0.12, "r²SCAN": 0.15}, "agreement_of_the_functionals": {"formation_energy": "the same sign in all, with a spread of 0.12 eV, or 5% of its mean size"}, "relaxed_structure": {"HSE06": {"bonds_angstrom": {"N375": {"Zr193": 2.08, "Hf233": 2.09, "Zr200": 2.18, "Hf232": 2.19}}, "new_bonds_between_host_atoms_angstrom": {"O209–Hf236": 2.02}, "broken_bonds_angstrom": {"Zr193–O209": 4.45, "O209–Hf232": 3.56}, "largest_move_of_a_host_atom_angstrom": {"within 5 Å": 2.52, "beyond": 0.06}, "near_atoms_angstrom": {"N375": [0.0, 0.0, 0.0], "Zr193": [-1.42, 1.24, -0.89], "Hf233": [1.16, 1.15, 1.31], "Zr200": [1.5, -1.29, -0.92], "Hf232": [-1.02, -1.44, 1.29], "O209": [2.36, -0.46, 0.76], "O246": [-0.12, -0.08, 2.63], "O212": [0.2, -2.65, 0.01], "O174": [0.4, -0.6, -2.57], "O220": [-2.63, -0.42, 0.35], "O211": [0.11, 2.69, 0.06], "O217": [-2.23, 2.16, 0.75], "O175": [-0.22, 2.08, -2.46], "O187": [2.56, 0.27, -2.21], "O183": [-2.28, 0.03, -2.56], "O221": [2.69, 2.2, 0.26], "O247": [0.21, 2.56, 2.6]}}, "r²SCAN": {"bonds_angstrom": {"N375": {"Zr193": 2.08, "Hf233": 2.1, "Zr200": 2.18, "Hf232": 2.18}}, "new_bonds_between_host_atoms_angstrom": {"O209–Hf236": 2.02}, "broken_bonds_angstrom": {"Zr193–O209": 4.46, "O209–Hf232": 3.55}, "largest_move_of_a_host_atom_angstrom": {"within 5 Å": 2.52, "beyond": 0.06}}}, "other_minima_without_the_electronic_search": {"r²SCAN": [{"eV_higher": 0.43, "bonded_to": "two Hf and one Zr"}]}, "electrons": {"HSE06": {"oxide_edges_nearest_the_defect_in_the_clean_stack_eV": {"valence": -4.96, "conduction": 0.6}, "those_edges_as_the_layer_of_defects_shifts_them_eV": {"valence": -4.84, "conduction": 0.73}, "peaks_that_it_adds_in_that_gap": [{"eV": -4.57, "state": "filled", "states_on_the_near_atoms": 4.9, "mostly_on": ["N375"]}], "bader_electrons_gained_by_the_electrode": -0.44, "bader_charges": {"N375": -1.74, "Zr193": 2.52, "Hf233": 2.71, "Zr200": 2.67, "Hf232": 2.73}, "their_changes_from_the_clean_stack": {"Zr193": 0.0, "Hf233": -0.06, "Zr200": -0.04, "Hf232": -0.05}, "shift_of_the_oxide's_bands_eV_by_distance_from_that_interface": {"4 Å": 0.1, "7 Å": 0.13, "10 Å": 0.12, "12 Å": 0.1, "15 Å": 0.06}}, "LAK": {"oxide_edges_nearest_the_defect_in_the_clean_stack_eV": {"valence": -4.27, "conduction": 0.31}, "those_edges_as_the_layer_of_defects_shifts_them_eV": {"valence": -4.16, "conduction": 0.42}, "peaks_that_it_adds_in_that_gap": [{"eV": -4.0, "state": "filled", "states_on_the_near_atoms": 4.6, "mostly_on": ["N375"]}], "bader_electrons_gained_by_the_electrode": -0.38, "bader_charges": {"N375": -1.75, "Zr193": 2.52, "Hf233": 2.72, "Zr200": 2.66, "Hf232": 2.74}, "their_changes_from_the_clean_stack": {"Zr193": 0.01, "Hf233": -0.06, "Zr200": -0.04, "Hf232": -0.04}, "spin_on_the_near_atoms_muB": 0.0, "shift_of_the_oxide's_bands_eV_by_distance_from_that_interface": {"4 Å": 0.09, "7 Å": 0.11, "10 Å": 0.1, "12 Å": 0.08, "15 Å": 0.05}}, "r²SCAN": {"oxide_edges_nearest_the_defect_in_the_clean_stack_eV": {"valence": -4.12, "conduction": 0.33}, "those_edges_as_the_layer_of_defects_shifts_them_eV": {"valence": -4.01, "conduction": 0.44}, "peaks_that_it_adds_in_that_gap": "none found", "bader_electrons_gained_by_the_electrode": -0.37, "bader_charges": {"N375": -1.71, "Zr193": 2.47, "Hf233": 2.67, "Zr200": 2.62, "Hf232": 2.69}, "their_changes_from_the_clean_stack": {"Zr193": 0.0, "Hf233": -0.06, "Zr200": -0.04, "Hf232": -0.04}, "spin_on_the_near_atoms_muB": 0.0, "shift_of_the_oxide's_bands_eV_by_distance_from_that_interface": {"4 Å": 0.09, "7 Å": 0.11, "10 Å": 0.1, "12 Å": 0.08, "15 Å": 0.05}}}, "run_times": ["search of the defect's forms with the learned potential PET-MAD (374 atoms): 477 s on 16 vCPUs (AMD EPYC).", "relaxation with r²SCAN, 6 runs (374 atoms): 123 to 2,426 s each on 32 vCPUs (AMD EPYC, Intel Xeon).", "single point with r²SCAN, 4 runs (374 atoms): 703 to 1,068 s each on 32 vCPUs (AMD EPYC, Intel Xeon).", "relaxations with a learned potential, and not DFT (374 atoms): 18 s on one shared H100.", "single point with HSE06, 4 runs (374 atoms): 132 to 2,319 s each on one H200.", "relaxation with HSE06 (374 atoms): 85 s on one H100.", "relaxation with HSE06 (374 atoms): 46 s on one H200.", "single point with LAK, 2 runs (374 atoms): 1,137 to 1,566 s each on 32 vCPUs (AMD EPYC, Intel Xeon)."]}